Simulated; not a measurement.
{"formula": "NpSe2BrCl", "space_group": "P-1", "property": "orbital make-up of the electronic states", "method": {"name": "r²SCAN+rVV10, with Löwdin's projections of the states", "program": "our DFT code", "known_error": "In our tests on 61 crystals, our DFT code and VASP agreed within 0.05 eV on a centre and 1 point on a share nine times in ten, but another choice of orbitals often changes a share by 10 to 60% of itself, and typically moves a centre by 0.1 eV, or by 0.3 for an early metal's d and 0.7 for a metal's p."}, "notes": ["Our DFT code projects the states on free atoms' orbitals, made orthogonal by Löwdin's method, and our own script averages over energy, so counts and shares are approximate.", "A shell's centre is the mean energy of the middle 80% of its filled states, over all its element's atoms, and its marks are the means around their 10% and 90% points. Its count includes its share of the bonds, so a formally empty shell has one too.", "Energies are from the valence-band top, and states are counted down to −12 eV, or −17 for Np 6d, Se 4p, Br 4p and Cl 3p. A shell may have gaps between its marks, so its centre is a mean and needn't be a level. Weight in a distant band can pull a mark far out, and the centre too.", "In reality the 5f states of Np are much changed by spin–orbit coupling and by correlation, which are left out, so their figures are only a rough guide.", "The shares of the highest filled and the lowest empty state are means over any states that are degenerate with them. Those within 0.3 eV can differ, since a flatter band nearby can outweigh that state.", "The rest of the states lies in shells that aren't named, such as most elements' outer s, or in no orbital, as between the atoms. Most metals' empty p shells aren't projected on, so their neighbours' counts and shares take in part of that weight.", "The d shell of Np is wide enough to take in part of the neighbours' states, so its weight in the filled states can be too high.", "These states are calculated without spin–orbit coupling, which would split Br 4p and Se 4p.", "The remaining notes are on the crystal's structure and ground state.", "A partly filled 5f shell has several states in r²SCAN, and a calculation can end in one that is up to 0.1 eV per atom above the lowest, with another gap and another ranking of the magnetic orders.", "The ground state's moments on neptunium are the spins alone, without the orbital moments that spin–orbit coupling brings. The real moments on neptunium, and their order, may be quite different, or they may vanish.", "r²SCAN puts the filled 5f levels of neptunium too high and the empty ones too low, so the real gap may be much wider than r²SCAN's, as it was by 1.5 to 2 eV in our tests of three dioxides.", "r²SCAN+rVV10 can choose the wrong magnetic order, or give one to a crystal that really has none."], "structure": {"cell": {"a": 6.892, "b": 7.5, "c": 7.211, "alpha": 66, "beta": 70.07, "gamma": 63.32}, "sites": [["Np", "2i", 0.1415, 0.2034, 0.5005], ["Se", "2i", 0.0648, 0.599, 0.1692], ["Se", "2i", 0.26, 0.4548, 0.6336], ["Br", "2i", 0.4168, 0.8343, 0.7625], ["Cl", "2i", 0.1674, 0.9825, 0.2665]], "relaxed_in": "r²SCAN+rVV10", "starting_structure": "a calculated one from the Open Quantum Materials Database"}, "values": {"filled_shells": {"Np 6d": {"electrons_per_atom": 2.2, "centre_eV": null, "lower_mark_eV": null, "upper_mark_eV": -0.8}, "Np 5f": {"electrons_per_atom": 4.0, "centre_eV": -0.61, "lower_mark_eV": -2.2, "upper_mark_eV": -0.1}, "Se 4p": {"electrons_per_atom": 4.1, "centre_eV": -2.33, "lower_mark_eV": -4.7, "upper_mark_eV": -0.4}, "Br 4p": {"electrons_per_atom": 5.3, "centre_eV": -2.46, "lower_mark_eV": -3.8, "upper_mark_eV": -1.5}, "Cl 3p": {"electrons_per_atom": 5.3, "centre_eV": -3.22, "lower_mark_eV": -4.2, "upper_mark_eV": -1.9}}, "shares_within_0.3_eV_of_the_valence_band_top_percent": {"Np 5f": 51, "Se 4p": 36, "Br 4p": 5, "Np 6d": 4, "Cl 3p": 3, "the rest": 1}, "shares_within_0.3_eV_of_the_conduction_band_bottom_percent": {"Np 5f": 51, "Se 4p": 37, "Np 6d": 7, "Br 4p": 2, "Cl 3p": 2, "the rest": 1}, "shares_of_the_highest_filled_state_percent": {"Np 5f": 60, "Se 4p": 22, "Br 4p": 9, "Np 6d": 4, "Cl 3p": 4, "the rest": 1}, "shares_of_the_lowest_empty_state_percent": {"Np 5f": 59, "Se 4p": 31, "Np 6d": 7, "Br 4p": 1, "Cl 3p": 1, "the rest": 1}}, "ground_state": {"method": "r²SCAN+rVV10", "program": "our DFT code", "energy_above_hull_meV_per_atom": 64, "magnetic_order": "antiferromagnetic"}, "notes_on_the_results": {"notes": ["Part of Np 6d lies far down, among the s bands, which pull its lower mark down to −14.2 eV, and can pull its centre too, which comes out at −4.49 eV, so neither is given as a value."]}, "run_times": {"this_property": ["Our DFT code, r²SCAN+rVV10 single point with density of states (20 atoms, 60 k-points, 280-point k-mesh for the density of states, spin-polarised): 24 min on 16 vCPUs (Intel Xeon)."]}}